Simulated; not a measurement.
{"material": "rutile TiO₂ with 2 Sc for Ti and 1 W for Ti in 16 formula units, in the lowest arrangement found, stress-free", "wanted": "its permittivity, soft modes and gap, as a capacitor's dielectric", "series": ["rutile TiO₂ with 2 Sc for Ti in 16 formula units, made neutral, in the lowest arrangement found, stress-free: what makes it neutral changes", "rutile TiO₂ with n times 2 Sc for Ti and 1 W for Ti, in the lowest arrangement found, stress-free: the share changes", "rutile TiO₂ with 2 M for Ti and 1 W for Ti in 16 formula units, in the lowest arrangement found, stress-free: M changes", "rutile TiO₂ with 2 Sc for Ti and 1 M for Ti in 16 formula units, in the lowest arrangement found, stress-free: M changes"], "method": "Plane-wave PAW DFT in VASP 6.6.1 (a patched build, r10), at 0 K and without spin, in a neutral periodic cell, Ti₁₃Sc₂WO₃₂. It has a cutoff of 600 eV, mostly the GW potentials, a correction for Pulay stress, and 8 k-points, moved a quarter of a step off Γ. The learned potential PET-MAD relaxed all 27 distinct arrangements of the added and missing atoms. It then searched for distortions from 201 shaken starts, and PBEsol relaxed its lowest 7 minima and went on from the lowest. The arrangements had two searches, of which the second and longer favoured symmetric ones, and replaced the first only if PBEsol put it 3 meV per formula unit lower. Each functional relaxed the atoms and the lattice itself, and went on downhill wherever a vibration at Γ was unstable, alone or with a strain, whose stiffness was taken from the learned potential. So only distortions with this cell's period were tried. Force constants are by central differences: along all 141 directions in PBEsol, and along the soft and polar ones (26 in r²SCAN+rVV10 and 30 in the LDA) in the others, with PBEsol's between the rest. Optical permittivities and Born charges are by perturbation theory, which VASP doesn't have for meta-GGAs. So each permittivity that is labelled r²SCAN+rVV10 has that functional's structure and forces, but PBEsol's optical part and Born charges on that structure. For fields of 1 MV/cm, the atoms are relaxed at fixed strain under the field's forces on their zero-field Born charges, with the symmetry that the field leaves. Gaps are on a finer mesh through Γ. A hybrid's is for the r²SCAN+rVV10 structure, as PBEsol's gap there plus the hybrid's change from it on a coarse mesh. The dielectric-dependent hybrid is PBE0 with its share of exact exchange set to 1 over PBEsol's mean optical permittivity there.", "definitions": "Permittivities are relative and at fixed strain, for one domain with classical ions at 0 K, and have no part from moving walls, hopping defects or carriers. a, b and c are the conventional axes of the ideal rutile structure, as this cell deforms them. Where it shears them, values along a, b and c are along the three perpendicular directions that lie nearest to them. A mean is a third of the trace. A numerical range is for every force constant being 0.1 eV/Å² stiffer or softer, and a permittivity is given as over a value where a direction that carries a dipole is too flat to resolve. The permittivity between two fields is the change in electric displacement over the change in field, each applied to the relaxed cell. An axis's soft mode is the lowest transverse vibration that gives at least a tenth of the ions' permittivity along it, or else the one that gives most. Where several give about a tenth, a slight change in the forces can change which that is. A negative frequency is an imaginary one. A polar distortion is one that allows a polarisation which the ions on their ideal sites wouldn't, and may be only a dopant's off-centring. Shifts are from the nearest ideal sites, less the anions' mean shift. Their polarisation has no part from the electrons, and includes that of the atoms that move around a dopant or vacancy, which isn't ferroelectricity. Space groups hold within 0.012 Å, and coordinations are Hoppe's effective ones. A cell's framework is the bonds of the cations on Ti's sites, up to 1.3 times each one's mean length. The cell counts as its phase while it keeps most of the ideal framework's bonds, gains few others, and keeps roughly its shape, so it may be tilted, distorted, or rebuilt around a dopant.", "known_errors": ["Against measurements, where the first method is judged by marks that were set beforehand. In these checks alone, a cell with any polar distortion counts as having a 1/ε of 0, since none of the measured crystals is ferroelectric.", "1/ε of rutile, anatase, SnO₂ and GeO₂ at room temperature, in r²SCAN+rVV10, PBEsol and the LDA: 7 values are off by a mean 27%, 31% and 21%, or with signs −23%, −31% and −19% (mark 20%). That misses.", "1/ε of rutile, titanates and BaZrO₃ under 50 K, in r²SCAN+rVV10, PBEsol and the LDA: 6 values are off by a mean 32%, 49% and 31%, or with signs −27%, −49% and −2.7% (mark 20%). That misses.", "1/ε between undoped oxides or their axes, in r²SCAN+rVV10, PBEsol and the LDA: 20 changes are off by 23%, 24% and 26% of their mean size (mark 50%); the sign is right in 20, 20 and 20 of 20 (mark 80%). That passes. Scored again afterwards, with each polar cell's own permittivity: 20 changes are off by 24%, 26% and 26% of their mean size; the sign is right in 20, 19 and 20 of 20.", "1/ε with doping or alloying, in rutile, perovskites and MgO, where Al in rutile has only a sign, in r²SCAN+rVV10, PBEsol and the LDA: 7 changes are off by 132%, 122% and 136% of their mean size (mark 50%); the sign is right in 8, 5 and 7 of 10 (mark 80%). That misses. Scored again afterwards, with each polar cell's own permittivity: 7 changes are off by 62%, 72% and 63% of their mean size; the sign is right in 8, 6 and 7 of 10.", "SrTiO₃'s permittivity between ±1 MV/cm at room temperature, from a fit that is probably extrapolated, and which of two directions in rutile a field lowers more, in r²SCAN+rVV10, PBEsol and the LDA: 1 value is off by 39%, 54% and 17%, or with signs 39%, 54% and 17% (mark 30%); the sign is right in 1, 1 and 1 of 1 (mark 100%). That misses.", "Undoped oxides' soft modes at room temperature, in r²SCAN+rVV10, PBEsol and the LDA: 11 values are off by a mean 17%, 27% and 15%, or with signs −14%, −27% and −9% (mark 15%). That misses.", "Undoped oxides' lattice constants at room temperature, in r²SCAN+rVV10, PBEsol and the LDA: 12 values are off by a mean 0.2%, 0.3% and 1.2%, or with signs −0.2%, −0.3% and −1.2% (mark 0.5%). That passes.", "Undoped oxides' optical permittivity, which for the first method is PBEsol's on its structure, in r²SCAN+rVV10, PBEsol and the LDA: 7 values are off by a mean 15%, 16% and 15%, or with signs 15%, 16% and 15% (mark 10%). That misses.", "Undoped oxides' gaps, mostly optical ones, in HSE06, the dielectric-dependent hybrid, r²SCAN+rVV10, PBEsol and the LDA: 18 values are off by a mean 8%, 6%, 29%, 42% and 40%, or with signs −2.6%, 3.0%, −29%, −42% and −40% (mark 10%); 11 changes are off by 38%, 20%, 38%, 48% and 43% of their mean size (mark 50%); the sign is right in 10, 11, 10, 9 and 10 of 11 (mark 80%). That passes.", "Undoped rutile TiO₂ is much too soft here. Its permittivity in r²SCAN+rVV10 is about 270 along a and 440 along c, against a measured 90 and 167 at room temperature, and 115 and 251 at 4 K (Samara and Peercy). So it probably turns polar too readily with strain or dopants. In PBEsol even the stress-free crystal distorts, by its vibration at (½, ½, ¼), which the real one doesn't.", "A ferroelectric cell's permittivity is that of one frozen domain. So a dopant or strain that makes it more polar can lower it here, and yet raise it at room temperature, by bringing the Curie point nearer. No such permittivity has a check against measurements.", "A finer k-mesh moved a soft mode's force constant by up to 0.1 eV/Å² in rutile, anatase and SrTiO₃, which is about 3% of a permittivity of 100, and 30% of one of 1,000. Equivalent axes can differ by as much. Four cases were repeated whole on finer meshes, which moved their gaps by under 1%.", "In the first 63 repeats in Quantum ESPRESSO, with other potentials, PBEsol's 1/ε differed by a median 3%. Soft crystals differed more: KTaO₃'s permittivity was about 330 here and 2,500 there, and BaO's 109 and 75.", "A doped cell is one arrangement, and not an average over them. So the arrangement, and the cell's shape, can decide the sign of a change, and of a trend with the share.", "The learned potential slightly favours polar forms. Of the first 135 cells that were searched again from another seed, two ended lower, by 1 and 4 meV per formula unit. "], "doubts": ["Some of these results are doubtful; see the notes after them."], "static_permittivity_along_a_b_c": {"PBEsol": [224, 224, 218], "LDA": [198, 198, 840]}, "mean_static_permittivity": {"PBEsol": 222, "LDA": 412}, "principal_static_permittivities": {"PBEsol": [150, 236, 279], "LDA": [166, 230, 840]}, "optical_permittivity_along_a_b_c": {"PBEsol": [6.8, 6.8, 7.92], "LDA": [6.96, 6.96, 8.18]}, "along b (the most polarisable axis in PBEsol)": {"static_permittivity's_numerical_range": {"PBEsol": [196, 271], "LDA": [179, 227]}, "permittivity_between_fields_of_±1_MV_per_cm": {"PBEsol": 204, "LDA": 145}, "polarisation_gained_in_each_field_uC_per_cm2": {"PBEsol": [17.23, 18.66], "LDA": [12.3, 13.15]}, "energy_stored_in_each_field_J_per_cm3": {"PBEsol": [7.59, 8.65], "LDA": [5.4, 5.86]}}, "soft_mode_along_a_b_c_per_cm": {"PBEsol": [42, 42, 97], "LDA": [51, 51, 42]}, "its_share_of_the_ions'_permittivity": {"PBEsol": [0.24, 0.24, 0.43], "LDA": [0.3, 0.3, 0.79]}, "the_cell's_lowest_and_highest_optical_vibration_per_cm": {"PBEsol": [42, 845]}, "gap_eV": {"PBEsol": 1.94, "LDA": 1.85, "HSE06": 3.33, "dielectric-dependent hybrid": 3.08}, "dielectric-dependent_hybrid's_share_of_exact_exchange": 0.137, "space_group": {"r²SCAN+rVV10": "Cm, whose arrangement is itself polar", "PBEsol": "Cm, whose arrangement is itself polar", "LDA": "Cm, whose arrangement is itself polar"}, "a_b_c_A": {"PBEsol": [4.626, 4.626, 2.975], "LDA": [4.583, 4.583, 2.951]}, "angles_deg": {"PBEsol": [89.9, 90.1, 89.7], "LDA": [89.9, 90.1, 89.7]}, "volume_per_formula_unit_A3": {"PBEsol": 31.83, "LDA": 31.0}, "mean_polar_shift_of_Ti_along_a_b_c_A": {"PBEsol": [-0.017, 0.017, 0.062], "LDA": [-0.013, 0.013, 0.012]}, "polarisation_of_the_ions'_shifts_by_formal_charges_uC_per_cm2": {"PBEsol": 12.0, "LDA": 4.1}, "changes": {"from": "rutile TiO₂, stress-free", "1000 over the mean static permittivity": {"PBEsol": 2.4, "LDA": -1.7, "methods_agree_on_the_sign": "no"}, "the permittivity between fields of ±1 MV/cm along the most polarisable axis": {"PBEsol": -211.0, "LDA": -127.0, "methods_agree_on_the_sign": "yes"}, "the gap, in eV": {"PBEsol": 0.07, "LDA": 0.01, "HSE06": -0.07, "dielectric-dependent hybrid": 0.08, "methods_agree_on_the_sign": "no"}}, "notes_on_the_results": {"doubts": ["In r²SCAN+rVV10 a vibration that carries a dipole is so soft that the static permittivity along b (the most polarisable axis in PBEsol) is uncertain by more than 20%.", "The functionals differ more than twofold on the polarisation of its ions' shifts, so their static permittivities are for different states.", "In r²SCAN+rVV10 and the LDA the cell is polar, so its permittivity may be a frozen ferroelectric's, and far from that at room temperature."]}, "run_times": ["a search with the learned potential PET-MAD, 3 runs (48 atoms): 216 to 437 s each on 16 vCPUs (AMD EPYC, Intel Xeon).", "a search with the learned potential PET-MAD, 3 runs (48 atoms): 236 to 326 s each on 32 vCPUs (AMD EPYC, Intel Xeon).", "PBEsol relaxation in VASP, 23 runs (48 atoms): 149 to 1,330 s each on 32 vCPUs (AMD EPYC, Intel Xeon).", "PBEsol forces on displaced atoms in VASP, 20 runs (48 atoms): 1,103 to 3,979 s each on 32 vCPUs (AMD EPYC, Intel Xeon).", "r²SCAN+rVV10 relaxation in VASP, 4 runs (48 atoms): 616 to 2,318 s each on 32 vCPUs (AMD EPYC).", "PBEsol permittivity and Born charges by perturbation theory in VASP, 3 runs (48 atoms): 2,985 to 3,367 s each on 32 vCPUs (AMD EPYC, Intel Xeon).", "r²SCAN+rVV10 forces on displaced atoms in VASP, 12 runs (48 atoms): 1,073 to 1,848 s each on 32 vCPUs (AMD EPYC, Intel Xeon).", "r²SCAN+rVV10 relaxation under constant forces in VASP, 6 runs (48 atoms): 2,558 to 3,933 s each on 32 vCPUs (AMD EPYC, Intel Xeon).", "r²SCAN+rVV10 levels on a fine mesh in VASP (48 atoms): 2,042 s on 32 vCPUs (AMD EPYC).", "PBEsol relaxation under constant forces in VASP, 5 runs (48 atoms): 272 to 1,350 s each on 32 vCPUs (AMD EPYC, Intel Xeon).", "PBEsol levels on a fine mesh in VASP, 4 runs (48 atoms): 998 to 1,079 s each on 32 vCPUs (AMD EPYC).", "LDA relaxation in VASP, 4 runs (48 atoms): 119 to 1,224 s each on 32 vCPUs (AMD EPYC, Intel Xeon).", "LDA forces on displaced atoms in VASP, 6 runs (48 atoms): 480 to 1,846 s each on 32 vCPUs (AMD EPYC, Intel Xeon).", "LDA permittivity and Born charges by perturbation theory in VASP (48 atoms): 2,627 s on 32 vCPUs (AMD EPYC).", "LDA relaxation under constant forces in VASP, 3 runs (48 atoms): 275 to 1,353 s each on 32 vCPUs (AMD EPYC, Intel Xeon).", "LDA levels on a fine mesh in VASP (48 atoms): 899 s on 32 vCPUs (AMD EPYC).", "HSE06 single point in VASP, 3 runs (48 atoms): 1,853 to 3,024 s each on 32 vCPUs (AMD EPYC, Intel Xeon).", "dielectric-dependent hybrid single point in VASP (48 atoms): 1,507 s on 32 vCPUs (Intel Xeon)."]}